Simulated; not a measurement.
{"formula": "SrMg6Ag6", "space_group": "Immm", "property": "electric field gradients and quadrupole couplings", "method": {"name": "r²SCAN", "program": "dft", "known_error": "In our tests on 74 crystals, 83 quadrupole couplings of various elements lay typically 10% from the measured ones, and within 25% four times in five, though small ones can be far off."}, "notes": ["The gradients are for atoms at rest. Vzz is the tensor's principal value of largest size. A coupling is the size of eQVzz/h, for the isotope's tabulated quadrupole moment Q (Stone, IAEA, INDC(NDS)-0833, 2021). A site's number counts its element's sites in the structure's order."], "caution": "Some of these results are doubtful; see the notes after them.", "structure": {"cell": {"a": 5.573, "b": 9.668, "c": 9.959}, "sites": [["Sr", "2a", 0, 0, 0], ["Mg", "4g", 0, 0.3463, 0], ["Mg", "4i", 0, 0, 0.3517], ["Mg", "4j", 0.5, 0, 0.2045], ["Ag", "4h", 0, 0.2749, 0.5], ["Ag", "8k", 0.25, 0.25, 0.25]], "relaxed_in": "r²SCAN", "starting_structure": "a calculated one from the Alexandria database"}, "values": {"sites": {"Sr": {"Vzz_1e21_V_per_m2": 1.16, "asymmetry": 0.95, "isotope": "87Sr", "quadrupole_coupling_size_MHz": 8.58, "highest_NQR_line_MHz": 1.32}, "Mg1": {"Vzz_1e21_V_per_m2": 0.96, "asymmetry": 0.51, "Vzz_axis": "along b (towards a neighbouring Mg)", "isotope": "25Mg", "quadrupole_coupling_size_MHz": 4.63, "highest_NQR_line_MHz": 1.33}, "Mg2": {"Vzz_1e21_V_per_m2": -0.56, "asymmetry": 0.12, "Vzz_axis": "along b", "isotope": "25Mg", "quadrupole_coupling_size_MHz": 2.69, "highest_NQR_line_MHz": 0.805}, "Mg3": {"Vzz_1e21_V_per_m2": -1.36, "asymmetry": 0.14, "Vzz_axis": "along b", "isotope": "25Mg", "quadrupole_coupling_size_MHz": 6.54, "highest_NQR_line_MHz": 1.95}, "Ag1": {"Vzz_1e21_V_per_m2": -7.37, "asymmetry": 0.3}, "Ag2": {"Vzz_1e21_V_per_m2": -5.68, "asymmetry": 0.97}}}, "ground_state": {"method": "r²SCAN", "program": "dft", "energy_above_hull_meV_per_atom": 51, "magnetic_order": "none"}, "notes_on_the_results": {"notes": ["At Mg1, a coarser mesh of k-points changes the gradient by 8%.", "At Mg2, a coarser mesh of k-points changes the gradient by 8%.", "At Sr, Ag1 and Ag2, a coarser mesh of k-points may change the gradient by up to a quarter, or by 0.04 × 10²¹ V/m² where it is small.", "Where the asymmetry is near 1, Vzz's sign and axis say little."]}, "run_times": {"this_property": ["r²SCAN single point with electric field gradients, 2 runs (13 atoms): 11 s (375 k-points) and 22 s (768 k-points) on 16 vCPUs (Intel Xeon)."]}}